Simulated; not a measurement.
{"title": "The resistivity that dilute Ir adds to Al", "method": "Plane-wave PAW DFT in our DFT code, at 570 eV with a Fermi–Dirac smearing of 0.1 eV. In a small cell of 64 sites, r²SCAN relaxed each defect from one or more shaken starts with no symmetry, and the lowest end was searched for lower electronic and magnetic states in each functional but LAK, which is run without spin, and only where r²SCAN finds no moment. A moment that gains under 0.01 eV is dropped. That form, and up to two within 0.2 eV of it, were then relaxed with their symmetry held in a large cell of 216 sites at the crystal's own lattice, which chose between them. The resistivity is that of a lone defect in the infinite metal, to all orders in the large cell's self-consistent potential (on 4×4×4 k-points), and is averaged over its equivalent sites and orientations. One at.% is one defect for each 100 of the crystal's atoms. PBEsol, RPBE and LAK take the same structure, scaled to their own volume of the crystal. It's the cold, dilute limit, with no phonons, clusters or Kondo effect, and with no spin–orbit coupling unless that is named.", "our tests": "In our r²SCAN tests on about ten symmetric defects in six good metals, a denser mesh or a smearing of 0.04 eV changed the resistivity by at most 2%, and a cell of half the size by at most 4% (or 5% for one very weak scatterer). On 28 impurities' places, about twice as many fresh starts of the same kinds found nothing lower by more than about 0.01 eV, but other kinds of start often did. The functionals' spread is no bound on the error. Where H, B, C, N, O, F, P, S, Cl or Ar stands for a host atom, it was also searched from farther off that site. That found a lower form or pair at about one site in five, as their records say. Other guests had that search only in a few roomy hosts. About 600 of the searched sites also had a wider search in VASP, which led to a still lower form or pair at about 4% of them, so some of the rest probably have one too.", "lab check": "This method passed its lab check on elemental metals. The main method differed from the measured residual resistivities of 67 solutes and vacancies, in 12 elemental metals, by 30% on average, where our limit for passing is 35%. The 6 vacancies were off by a factor of 1.6 on average (5 too high), and the 12 solutes in cobalt by a factor of 1.6 on average (11 too low). The worst was a magnetic solute, too low by a factor of 4.9 in r²SCAN, but within a quarter in three other functionals. The main method differed from 6 less certain values, among them Ru's only two, by a factor of 2.3 on average. We found no measurement for Rh, Ir or a compound.", "host": {"formula": "Al", "structure": "fcc", "space group": "Fm-3m (225)", "a, b and c in r²SCAN, Å": [3.995, 3.995, 3.995]}, "defects": [{"defect": "Ir on the Al site", "the added resistivity in the dilute limit, in µΩ·cm per at.%, as a mean over directions": {"r²SCAN": 4.85, "PBEsol": 4.53, "RPBE": 4.43, "LAK": 5.03}, "the methods' range, as % of their mean": 13, "that resistivity from the small cell, in r²SCAN": {"relaxed": 4.83, "with the host's atoms left on their sites": 4.83, "relaxed, with spin–orbit coupling": 4.88}, "the relaxed defect, in r²SCAN": {"nearest atoms' distances from it, Å (and those of their sites in the perfect crystal)": ["12 Al at 2.76 (2.83)"], "largest move of a host atom, Å": 0.06, "swelling of the crystal at a fixed number of sites, Å³, from the stress": -7.9}, "search": {"starts": 1}}], "series": ["The resistivity of Ir in place of an atom in conductors for wiring", "The resistivity of foreign atoms on the Al site of Al"], "structures, in r²SCAN": {"crystal": {"primitive vectors, Å": [[0.0, 1.9977, 1.9977], [1.9977, 0.0, 1.9977], [1.9977, 1.9977, 0.0]], "atoms, Å": ["Al 0 0 0"], "supercell, in primitive vectors": [[6, 0, 0], [0, 6, 0], [0, 0, 6]]}, "Ir on the Al site": {"place in the crystal, Å": [0.0, 0.0, 0.0], "nearest atoms, from there": ["Ir 0 0 0", "Al 1.955 1.955 0", "Al -1.955 -1.955 0", "Al 1.955 0 1.955", "Al 0 -1.955 1.955", "Al -1.955 0 -1.955", "Al 0 1.955 -1.955", "Al 0 1.955 1.955", "Al -1.955 0 1.955", "Al -1.955 1.955 0", "Al 0 -1.955 -1.955", "Al 1.955 0 -1.955", "Al 1.955 -1.955 0", "Al 0 0 4.022", "Al 0 4.022 0", "Al -4.022 0 0", "Al 4.022 0 0", "Al 0 -4.022 0", "Al 0 0 -4.022"]}}, "run_times": ["r²SCAN relaxation of the perfect crystal in our DFT code (1 atoms): 3 s on 8 vCPUs (AMD EPYC).", "r²SCAN relaxations from several starts, without symmetry, in our DFT code (64 atoms): 199 s on 16 vCPUs (Intel Xeon Platinum 8488C).", "r²SCAN search for lower electronic states in our DFT code (64 atoms): 103 s on 16 vCPUs (AMD EPYC 9755).", "PBEsol stresses of the perfect crystal, for its volume, in our DFT code (1 atoms): 5 s on 8 vCPUs (AMD EPYC).", "PBEsol search for lower electronic states in our DFT code (64 atoms): 61 s on 16 vCPUs (AMD EPYC 9755).", "RPBE stresses of the perfect crystal, for its volume, in our DFT code (1 atoms): 6 s on 8 vCPUs (AMD EPYC).", "RPBE search for lower electronic states in our DFT code (64 atoms): 27 s on 16 vCPUs (AMD EPYC 9R45).", "r²SCAN relaxation in our DFT code (216 atoms): 82 s on 16 vCPUs (Intel Xeon).", "r²SCAN residual resistivity in our DFT code, 3 runs (64 to 216 atoms): 34 to 166 s each on 16 vCPUs (AMD EPYC, Intel Xeon, Intel Xeon 6975P-C).", "PBEsol residual resistivity in our DFT code (216 atoms): 239 s on 16 vCPUs (Intel Xeon).", "RPBE residual resistivity in our DFT code (216 atoms): 206 s on 16 vCPUs (Intel Xeon 6975P-C).", "LAK stresses of the perfect crystal, for its volume, in our DFT code (1 atoms): 6 s on 8 vCPUs (AMD EPYC).", "LAK residual resistivity in our DFT code (216 atoms): 309 s on 16 vCPUs (Intel Xeon 6975P-C).", "r²SCAN+SOC residual resistivity in our DFT code (64 atoms): 127 s on 16 vCPUs (AMD EPYC).", "r²SCAN single point on the perfect supercell in our DFT code, 2 runs (64 to 216 atoms): 6 to 13 s each on 16 vCPUs (AMD EPYC).", "PBEsol single point on the perfect supercell in our DFT code (216 atoms): 13 s on 16 vCPUs (AMD EPYC).", "RPBE single point on the perfect supercell in our DFT code (216 atoms): 14 s on 16 vCPUs (AMD EPYC).", "r²SCAN stresses of the perfect crystal, for its volume, in our DFT code (1 atoms): 4 s on 8 vCPUs (AMD EPYC)."]}